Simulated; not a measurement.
{"formula": "Ca2AgMnCl8", "space_group": "P2/m", "property": "magnetic ground state among collinear orders", "method": {"name": "r²SCAN+U+rVV10 (U = 1.7 eV on Mn)", "program": "dft", "known_error": "On oxides and halides with a U in our tests, it told rightly whether a magnet has a net moment or is an antiferromagnet in 158 of 184, missed measured ordered moments by 0.3 μB on average, and gave an order to 10 of 11 that really have none. Its competing phases and elements may have used any of our builds. Put on one zero, their energies agreed within 0.13 meV per atom in nine of ten, but about one magnetic run in fifty ended in another state."}, "notes": ["The moments are spins alone, and a site's is that within a sphere whose radius is about 0.4 of its atom's shortest bond.", "A label such as Cl1 counts that element's sites, in the structure's order.", "The polarisation is averaged over about 0.1 eV."], "caution": "Some of these results are doubtful; see the notes after them.", "structure": {"cell": {"a": 5.981, "b": 7.994, "c": 6.238, "beta": 89.25}, "sites": [["Ag", "1a", 0, 0, 0], ["Ca", "2l", 0.5, 0.2534, 0.5], ["Mn", "1b", 0, 0.5, 0], ["Cl", "2m", 0.2548, 0, 0.671], ["Cl", "2n", 0.2474, 0.5, 0.6683], ["Cl", "4o", 0.2254, 0.2654, 0.1521]], "relaxed_in": "r²SCAN+U+rVV10 (U = 1.7 eV on Mn)", "starting_structure": "a calculated one from the Alexandria database"}, "values": {"magnetic_order": "ferrimagnetic", "kind_of_order_is_decided_in_this_method": true, "net_moment_μB_per_formula_unit": 4.0, "magnetisation_T": 0.16, "site_moments_μB": {"Ag": -0.32, "Mn": 4.39, "Cl1": -0.08, "Cl3": -0.06}, "spin_polarisation_at_fermi_level_percent": 100, "whole_band_gap_of_the_insulating_spin_eV": 4.31, "list_of_orders": [{"order": "parallel spins on Mn with Ag opposed", "energy_meV_per_magnetic_atom": 0}, {"order": "spins opposed in all of the Mn–Mn pairs at 5.98 Å, all at 6.24 Å and none at 7.99 Å", "energy_meV_per_magnetic_atom": 11.5}, {"order": "spins opposed in all of the Mn–Mn pairs at 5.98 Å, none at 6.24 Å and none at 7.99 Å", "energy_meV_per_magnetic_atom": 13.5}, {"order": "spins opposed in none of the Mn–Mn pairs at 5.98 Å, all at 6.24 Å and none at 7.99 Å", "energy_meV_per_magnetic_atom": 27}]}, "ground_state": {"method": "r²SCAN+U+rVV10", "program": "dft", "energy_above_hull_meV_per_atom": 52}, "notes_on_the_results": {"notes": ["By their coarse meshes of k-points, the list's energies can be several meV off.", "This is the lowest state found from 17 collinear starts. The list's distances and energies, per Mn, are from rougher runs with fewer k-points, on the structure relaxed from parallel spins. With the full k-points, and relaxed only where that promised a gain, the best other state whose large spins aren't parallel lies 10.2 meV per Mn higher. The list leaves out further states, from +51 up.", "The electrons with a U may settle in several states, and this is the lowest that a search found in this cell.", "The ground state's Fermi level lies about 0.2 eV below a gap of about 3.8 eV, with 1 hole between them for every 12 atoms. It is a half-metal, with its gap in the minority spin.", "The crystal comes out as a metal with its U, which suits insulators: a U favours moments, and an order of charges or orbitals that would open a gap can be missed."]}}